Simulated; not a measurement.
{"formula": "AgGaSe2", "space_group": "I-42d", "property": "point defect", "of": {"defect": "interstitial Ag"}, "method": {"name": "HSE06 supercell at one k-point, with the atoms held where r²SCAN left them after a search in PBEsol, and corrected for its size", "program": "VASP 6.6.1, with our DFT code for the band gap and the permittivities, and pydefect 0.10.1 for the correction", "known_error": "This sort of defect wasn't checked systematically, but donors' levels deeper than 0.1 eV were 0.3 eV from measured ones on average, and anion vacancies' 0.5 eV."}, "notes": ["Charges from +3 to −1 were calculated, in a supercell of 48 atoms whose images lie 11.0 Å apart. There, at one mean-value k-point, away from Γ, VASP relaxed eight defect structures with PBEsol, and then, with r²SCAN, the best at each charge that the defect held. A relaxation stops, often at its first step in the second functional, once it is predicted to gain under 4 meV more in the first or 8 meV in the second, and that gain is counted. One that runs out of steps may have up to 50 meV left. The size correction (after Kumagai and Oba) uses a static permittivity of 10.6.", "Where Ag has a partly filled d or f shell, its levels are less sure, since its structures and spins are r²SCAN's, and a hybrid too can misplace such a shell.", "Only its likeliest places were calculated, so a lower one may have been missed. Only the nearest neighbours are listed, so longer bonds may be left out.", "A shallow level's depth isn't the hybrid's own, since the model takes its mass and permittivity from the study in r²SCAN.", "The remaining notes are on the crystal's structure and ground state.", "r²SCAN puts Cu's and Ag's filled d levels too high, so such a compound's gap is typically 0.6 to 1.1 eV too narrow, and can close."], "caution": "Some of these results are doubtful; see the notes after them.", "structure": {"cell": {"a": 6.016, "c": 10.995}, "sites": [["Ag", "4a", 0, 0, 0], ["Ga", "4b", 0, 0, 0.5], ["Se", "8d", 0.2823, 0.25, 0.125]], "relaxed_in": "r²SCAN", "starting_structure": "a measured one from the Crystallography Open Database"}, "values": {"host_band_gap_eV": 1.4, "stable_charges": [1, 0], "transition_levels": [{"charges": "+1/0", "above_valence_band_eV": 1.39, "below_conduction_band_eV": 0.01, "kind": "shallow donor"}]}, "ground_state": {"method": "r²SCAN", "program": "our DFT code", "energy_above_hull_meV_per_atom": 0, "magnetic_order": "none"}, "notes_on_the_results": {"notes": ["VASP then ran HSE06 on two of the defect's structures and on the perfect cell, with the atoms held. Those are the states that were stable in r²SCAN or might become so, and the hybrid hasn't tested any other charge. The valence-band top is the perfect cell's highest level, moved by r²SCAN's step from its k-point to the true top, and the gap of 1.4 eV is HSE06's by our DFT code.", "As the Fermi level rises through the gap, the defect's charge goes from +1 to 0. (+1/0) is shallow: no deeper state of its electron was found, and a hydrogen-like model with a calculated band mass of 0.12 free-electron masses binds it by roughly 0.014 eV. No negative state was found to be stable in the gap.", "Counting from the valence-band top, the study from r²SCAN's energies, in the same gap, has (+1/0) shallow, about 0.014 eV from the conduction-band bottom by a hydrogen-like model.", "At a charge of +1, it has 4 Se at 2.67 to 2.70 Å, 3 Ag at 2.80 to 2.90 Å and 3 Ga at 2.98 to 3.14 Å.", "In HSE06 some of the charge is in a band at a charge of 0, so that state is left out.", "These further numbers aren't settled. A state at a charge of 0 isn't counted, since some of the charge is in a band. If it is counted, then by HSE06's own states, at +1 and 0, (+1/0) lies 0.65 eV inside the conduction band. The energy of so spread an electron depends on the cell. At its one k-point, the perfect crystal's lowest empty level lies 1.06 eV above the conduction-band bottom, and the electron gains up to 0.11 eV by exchange with itself."]}, "run_times": {"this_property": ["Our DFT code, r²SCAN single point (8 atoms, 75 k-points): 5 s on 4 vCPUs (Intel Xeon 6975P-C).", "Our DFT code, HSE06 single point with band energies (8 atoms, 75 k-points, bands at 2 k-points): 47 s on 16 vCPUs (AMD EPYC).", "Our DFT code, r²SCAN single point with band energies (8 atoms, 5×5×5 k-mesh, bands at 4 k-points): 12 s on 4 vCPUs (AMD EPYC).", "Our DFT code, r²SCAN DFPT Γ-point phonons, permittivity and Born charges with their ground state (8 atoms, 5×5×5 k-mesh, 5×5×5 k-mesh for the density and further k-points of its own for the field's response): 45 s on 16 vCPUs (AMD EPYC).", "pydefect, finite-size charge corrections, 9 runs: 2 to 3 s each on 4 vCPUs (AMD EPYC), summing to 19 s.", "Its runs, timed or not, include those on the perfect crystal, and the semilocal search for the defect's structures."]}}